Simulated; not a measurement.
{"formula": "Li2SnCl6", "space_group": "P-31m", "property": "refractive index and optical absorption", "method": {"name": "r²SCAN+rVV10 by independent particles, moved to HSE06's gap, without excitons, local fields, phonons or spin–orbit coupling", "program": "dft", "known_error": "In our tests on 54 crystals with direct gaps over 1.2 eV, it missed the refractive index measured below the gap by 3% on average, while Abbe numbers were about a quarter too high, and absorption near the edge was often only half the measured."}, "notes": ["Local fields would lower the index and the absorption most for light polarised perpendicular to its layers. In our tests on four layered semiconductors, that index less the one within the layers was 0.2 to 0.6 too high, so a large birefringence may be half the real one, and a small one many times too small or of the wrong sign.", "The onsets rest on HSE06's gap, which is too narrow in such halides, and leave out excitons, which lower a real edge and so take back part of that error. In our tests on five, that gap lay from 1.5 eV under the measured edge of absorption to 0.3 above it.", "The remaining notes are on the crystal's structure and ground state.", "The gap of a halide in r²SCAN+rVV10 is typically 25 to 35% too narrow, by our tests."], "values": {"refractive_index_at_long_wavelengths": 1.79, "electronic_permittivity": 3.21, "refractive_index_at_589_nm": 1.82, "refractive_index_at_589_nm_by_polarisation": {"across c": 1.84, "along c": 1.8}, "birefringence_at_long_wavelengths": 0.03, "birefringence_at_589_nm": 0.033, "abbe_number": 34, "onset_of_direct_absorption_at_1_per_μm_eV": 4.39, "onset_above_band_gap_eV": 0.07, "onset_of_direct_absorption_at_10_per_μm_eV": 4.92, "direct_absorption_at_589_nm_per_μm": 0, "efficiency_of_an_ideal_solar_cell_0.5_μm_thick_by_direct_absorption_percent": 0.0}, "structure": {"cell": {"a": 6.278, "c": 5.898}, "sites": [["Li", "2c", "1/3", "2/3", 0], ["Sn", "1a", 0, 0, 0], ["Cl", "6k", 0.3216, 0, 0.2353]], "relaxed_in": "r²SCAN+rVV10", "starting_structure": "a calculated one, made by putting other elements into a structure from the Materials Project or the Crystallography Open Database and relaxing it with the learned potential PET-OMat"}, "ground_state": {"method": "r²SCAN+rVV10", "program": "dft", "energy_above_hull_meV_per_atom": 0, "magnetic_order": "none"}, "notes_on_the_results": {"notes": ["Every transition is moved up by 0.86 eV, which makes the least direct gap 4.32 eV, as in HSE06. That is also its band gap.", "The transition across r²SCAN+rVV10's least direct gap, at Γ, is weak: its Kane energy 2|p|²/m is 0.66 eV, as a mean over polarisations (0.00 across c and 2.0 along c). The first transition at that point whose mean Kane energy is 1 eV or more lies 0.22 eV higher.", "Some polarisation reaches 1 per μm at 4.33 eV, and at 4.52 eV all of them do, a spread of 0.19 eV. By axis, it is first reached at 4.52 eV across c and 4.33 eV along c.", "Up to 11 eV, the mean ε₂, smoothed by 0.1 eV, has peaks of 1.2 at 5.3 eV, 1.2 at 5.9 eV, 4.1 at 7.7 eV and 6.4 at 9.2 eV."]}, "run_times": {"this_property": ["HSE06 single point with band energies (9 atoms, 36 k-points, bands at 5 k-points): 14 s on 16 vCPUs (AMD EPYC).", "r²SCAN+rVV10 single point with independent-particle optics (9 atoms, 96 k-points, 70 bands, k·p interpolation between the k-points): 20 s on 4 vCPUs (AMD EPYC).", "r²SCAN+rVV10 single point with independent-particle optics (9 atoms, 96 k-points, 1 k-point for the optics, 18 empty bands): 10 s on 4 vCPUs (AMD EPYC).", "Together these used 5.7 vCPU-minutes."]}}